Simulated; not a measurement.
{"formula": "Li8TaO6", "space_group": "P-1", "property": "surface energy and band edges", "of": {"face": "(1 0 0)", "termination": "O, with Li at 0.26 Å beneath it as cut"}, "method": {"name": "r²SCAN on a slab, with HSE06 for the band edges that are marked so", "program": "dft"}, "notes": ["The cut parts a slightly buckled plane of atoms, and a face that ends in the whole plane can have very different values.", "The slab is bare and stoichiometric. A learned potential (PET-OMat) chose its cut and starting positions, from which r²SCAN relaxed it, with its middle held.", "The values leave out spin–orbit coupling.", "The remaining notes are on the crystal's structure and ground state.", "The magnetic orders were compared without spin–orbit coupling, which is strong on Ta, and can change which is lowest.", "r²SCAN can choose the wrong magnetic order, or give one to a crystal that really has none."], "caution": "Some of these results are doubtful; see the notes after them.", "structure": {"cell": {"a": 5.33, "b": 5.446, "c": 5.932, "alpha": 91.01, "beta": 116.07, "gamma": 118.96}, "sites": [["Li", "2i", 0.1293, 0.2355, 0.636], ["Li", "2i", 0.2625, 0.4973, 0.3674], ["Li", "2i", 0.3009, 0.6301, 0.9745], ["Li", "2i", 0.4126, 0.8986, 0.6481], ["Ta", "1a", 0, 0, 0], ["O", "2i", 0.1291, 0.9052, 0.7542], ["O", "2i", 0.1541, 0.7629, 0.2442], ["O", "2i", 0.4783, 0.3917, 0.2388]], "relaxed_in": "r²SCAN", "starting_structure": "a calculated one from the Open Quantum Materials Database", "slab": {"atoms": 150, "thickness_A": 20.0, "surface_cell": {"a": 5.93, "b": 10.89, "gamma": 89.0}}}, "values": {"surface_energy_J_per_m2": null, "ionisation_energy_eV": null, "electron_affinity_eV": null}, "ground_state": {"method": "r²SCAN", "program": "dft", "energy_above_hull_meV_per_atom": 91, "magnetic_order": "antiferromagnetic"}, "notes_on_the_results": {"notes": ["Those differ slightly, which adds to the error of any difference between the runs, and can by itself fail a check.", "The slab, or the cell that it's set against, may not have kept the crystal's state of spins and orbitals, since the slab has under a quarter of that cell's gap. So its figures are unreliable, and none is given as a value.", "The cut breaks 31.0 Li–O (1.88 to 2.11 Å) bonds per nm², besides 6.2 Li–O (2.52 Å) contacts, for the two new faces together.", "The remaining notes are on the crystal's structure and ground state.", "The crystal's relaxation began in space group R-3 with 15 atoms in the primitive cell, and didn't keep that symmetry.", "Without a U, the gap in r²SCAN of a compound with moments on an open d shell can be several times too narrow."], "on_the_method": {"known_error": "None applies, since it gives no value."}}, "run_times": {"this_property": ["The learned potential PET-OMat, first guess at the structure, which DFT may not use (30 atoms): 20 s on 4 vCPUs (AMD EPYC).", "The learned potential PET-OMat, screening and relaxations of candidate slabs, 4 runs: from 2.4 min (at most 96 atoms, 1 face) to 18 min (at most 200 atoms, 10 faces) on 16 vCPUs, summing to 30 min.", "r²SCAN relaxation in a fixed cell, 8 runs (spin-polarised, cell with vacuum): from 88 s (90 atoms, 12 k-points, 7 steps) to 22 min (150 atoms, 21 k-points, 17 steps) on 16 vCPUs, summing to 52 min.", "r²SCAN relaxation in a fixed cell, 2 runs (90 atoms, spin-polarised, cell with vacuum): 8 s (10 k-points, 8 steps) and 8 s (21 k-points, 2 steps) on one H100 GPU.", "r²SCAN single point, 6 runs (spin-polarised, cell with vacuum): from 28 s (90 atoms, 8 k-points) to 6.6 min (150 atoms, 50 k-points) on 16 vCPUs (AMD EPYC), summing to 17 min.", "r²SCAN single point (30 atoms, 126 k-points, spin-polarised): 63 s on 4 vCPUs (Intel Xeon Platinum 8488C).", "r²SCAN single point, 4 runs (30 atoms): from 4 s (850 k-points) to 5 s (935 k-points, spin-polarised) on one H100 GPU, summing to 19 s.", "r²SCAN single point (150 atoms, 55 k-points, spin-polarised, cell with vacuum): 16 min on 32 vCPUs (AMD EPYC).", "HSE06 single point with band energies (30 atoms, 30 k-points, bands at 1 k-point, spin-polarised): 20 s on 16 vCPUs (AMD EPYC).", "r²SCAN single point with band energies, 2 runs (30 atoms, bands at 1 k-point, spin-polarised): 7 s (30 k-points) and 14 s (80 k-points) on 16 vCPUs (Intel Xeon).", "HSE06 single point, 2 runs (90 atoms, 8 k-points, spin-polarised, cell with vacuum): 4.9 to 16 min each on 16 vCPUs.", "Together these used 41 vCPU-hours and 35 s of an H100.", "These runs were for 3 cuts of its faces together."]}}